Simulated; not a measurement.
{"formula": "ZrMnAs", "space_group": "P-62m", "property": "magnetic moments under pressure", "method": {"name": "r²SCAN, from cells of slightly less and more volume with the shape and atoms relaxed, at 0 K", "program": "dft", "known_error": "In our tests of r²SCAN on three strongly magnetic metals, the net moment's fall with pressure was within 12% of the measured one in two of them, but three times too small in YFe₂, and in 29 crystals whose d ln m/d ln V was 1 or more, another meta-GGA found no magnetic order in half, and typically differed by a factor of two in the rest."}, "notes": ["r²SCAN can give V, Cr or Mn moments that are too large, or that the real metal lacks, and may then make it far too soft. In one test, on ten metals in which a third or more of the atoms were of those elements and had at least 1 μB, three bulk moduli were 24 to 43% below the measured ones, and the rest within 18%.", "The remaining notes are on the crystal's structure and ground state.", "A non-collinear magnetic order, of which none was calculated, may be lower.", "r²SCAN can give a metal moments that are too large, or that the real one lacks, and can choose the wrong order.", "r²SCAN's large moments on Mn made several metals' volumes over 5% too large in our tests."], "caution": "The crystal's structure or ground state is in some doubt; see the notes after the results.", "values": {"log_moment_slope_with_log_volume": 0.92, "hydrostatic_bulk_modulus_GPa": 127}, "structure": {"cell": {"a": 6.815, "c": 3.741}, "sites": [["Zr", "3f", 0.4073, 0, 0], ["Mn", "3g", 0.7533, 0, 0.5], ["As", "1a", 0, 0, 0], ["As", "2d", "1/3", "2/3", 0.5]], "relaxed_in": "r²SCAN", "starting_structure": "a calculated one from the Alexandria database"}, "ground_state": {"method": "r²SCAN", "program": "dft", "energy_above_hull_meV_per_atom": 26, "magnetic_order": "antiferromagnetic"}, "notes_on_the_results": {"notes": ["With 2% less and more volume (steps of 0.02 in ln V), and the shape and atoms relaxed, in the same magnetic order, the pressure changes by +2.67 and −2.43 GPa, which is a bulk modulus of 127 GPa. Each 1% of volume changes a by 0.36% and c by 0.28%.", "The integral of the spin density's size, which is 1.34 μB per atom, changes by −1.86% when squeezed and by +1.83% when stretched, so d ln m/d ln V is 0.92.", "The remaining notes are on the crystal's structure and ground state.", "In its magnetic order, a distortion strains the crystal by up to 0.3% and shifts atoms by up to 0.02 Å, which is averaged out in the structure that is given."]}, "run_times": {"this_property": ["r²SCAN relaxation in a fixed cell, 6 runs (18 atoms, 300 k-points, spin-polarised): from 70 s (2 steps) to 2.3 min (4 steps) on 16 vCPUs (Intel Xeon), summing to 11 min."]}}